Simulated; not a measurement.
{"title": "SiH₃Cl(g) → SiH₂Cl* + H*, at the two atoms of the upper terrace's last dimer (bare Si and bare Si) on Si(001)-2×1 with rebonded SB steps", "sort": "dissociative adsorption", "process": "epitaxy on Si from the vapour, or its doping, pretreatment or contamination", "equation": "SiH₃Cl(g) → SiH₂Cl* + H*", "surface": "Si(001)-2×1 with rebonded SB steps: a strip of the top layer, three dimers long, that repeats every eight surface spacings. The steps cross its dimer rows, and the lower terrace's first atoms are bonded to their edges. It is clean. The site is the two atoms of the upper terrace's last dimer (Si and Si), which are bare. In the equation, * marks a group on the surface.", "molecules": ["chlorosilane"], "series": [{"series": "dissociative adsorption, as the reaction changes (crystal: Si; face: (001)-2×1 with rebonded SB steps; cover of the other sites: none; at the two atoms of the upper terrace's last dimer (bare Si and bare Si))", "what_changes": "the reaction", "here": "SiH₃Cl(g) → SiH₂Cl* + H*"}, {"series": "dissociative adsorption, as the site changes (reaction: SiH₃Cl(g) → SiH₂Cl* + H*; crystal: Si; face: (001)-2×1 with rebonded SB steps; cover of the other sites: none)", "what_changes": "the site", "here": "at the two atoms of the upper terrace's last dimer (bare Si and bare Si)"}, {"series": "dissociative adsorption, as the cover of the other sites changes (reaction: SiH₃Cl(g) → SiH₂Cl* + H*; crystal: Si; face: (001)-2×1 with rebonded SB steps; at the two atoms of the upper terrace's last dimer (bare Si and bare Si))", "what_changes": "the cover of the other sites", "here": "none"}], "method": {"slab": "The slab has 7 atomic layers, and was built at the bulk's r²SCAN+rVV10 lattice constants. Its lowest two layers are held, as is the underside's ending of H. The top's reconstruction and cover were chosen, and weren't tested against others. For this record DFT relaxed all but the 128 held atoms of the slab's 268 (Si₂₀₄H₆₄), in a periodic cell of 15.37 by 30.75 Å at 90° (4.73 nm²) that is 25 Å high.", "dft": "Plane-wave PAW DFT in our DFT code, with a cutoff of 510 eV (around which the plane waves fade out), the single k-point (0.25, 0.25), Gaussian smearing of 0.02 eV and a dipole correction. Each gas is one molecule in a box, at the same cutoff. Structures were converged on r²SCAN+rVV10's own forces, to 0.03 eV/Å unless a doubt says otherwise, by our optimiser, in which a learned potential only chooses the next point. Each energy is then a single point with a search for lower electronic states, magnetic ones included. The values in HSE06-D3(BJ), rev-vdW-DF2 and RPBE are such single points on r²SCAN+rVV10's structures, and not those methods' own minima or saddles. RPBE has no dispersion term, so can put a state that dispersion binds, as it does a large adsorbed molecule, far too high.", "search": "Paths were searched with the potential PET-MAD (PET-MAD-S 1.6, learned from r²SCAN without spin), with D3(BJ) added. From 2 choices of reacting atoms it relaxed 208 poses with the bonds half made, tried to climb from 26 of them to saddles, and drove the bonds from 20 other starts, and found 14 paths, repeats included. Some of those tries were on this slab with its other bare atoms of group IV capped by H, since the potential can let them catch the fragments. A saddle from there was only a first guess on the bare slab. 3 of the lowest paths were then tried in DFT. The record gives one that runs downhill from the gas if there is one, and otherwise the lowest, preferring those without side reactions. Each saddle has a negative curvature in DFT, and was followed down on both sides. A lower path, or another reaction altogether, may exist. Any barrier between the gas and the path's start wasn't searched for in DFT.", "zero_point_terms": "They are harmonic, from the vibrations of 12 atoms at and around the reacting bonds, with all the others held. Each is for r²SCAN+rVV10's own states, and needn't suit a method whose value is between others.", "warnings": "The optimiser's points go through the program's interface for dynamics, which can warn of a trajectory's energy whenever the search jumps to an unrelated structure. A real change of electronic state at a given structure shows against its single point, and is then listed as a doubt."}, "known_errors": ["This sort of step missed our check against measurements. Against 3 measured activation energies of hydrides' and HCl's sticking on Si(001) and Ge(001), with zero-point terms added and the lowest of our mechanisms for each, r²SCAN+rVV10 was off by 0.33 eV on average (98% of their mean size), and too low in each. On the same structures the error was 0.26 eV (77%) in HSE06-D3(BJ), 0.21 eV (62%) in rev-vdW-DF2, 0.19 eV (57%) in RPBE. An apparent activation energy of sticking is only a rough measure of the saddle's energy from the gas.", "In 94 random steps of this kind, a second search with two to four times the tries found a path more than 0.1 eV lower, or one with no barrier, in 6, where barriers averaged 1.0 eV. Six slower ones hadn't ended, and neither search can find a mechanism that wasn't among its routes.", "On our structures, mostly of non-metals, VASP's single points repeated 133 of r²SCAN+rVV10's barriers to 0.008 eV on average (1% of their mean size), and 159 reaction energies to 0.012 eV (1%). A finer k-mesh moved such values by under 0.01 eV on average (under 1%), and by 0.17 eV at most.", "Energies are electronic ones, extrapolated to no smearing, with no zero-point, thermal or entropy terms and no spin–orbit coupling. They hold for this slab and coverage, and the slab's size wasn't varied for this case."], "doubts": ["Some of these results are doubtful; see the notes after them."], "reacting_bonds": {"site_and_mechanism": "SiH₂Cl goes to a surface Si atom and H to the other", "bonds_to_form": ["Si269–Si3", "H271–Si4"], "bonds_to_break": ["Si269–H271"]}, "outcome": "One saddle was found on the path.", "values": [{"quantity": "barrier", "definition": "The energy of the saddle less that of the adsorbed complex. The path itself starts 0.04 eV above the latter, and no barrier between those two was calculated.", "eV": {"r²SCAN+rVV10": 0.08, "HSE06-D3(BJ)": 0.09, "rev-vdW-DF2": 0.19, "RPBE": 0.0}, "agreement": "The slab's 3 methods with dispersion span 0.11 eV.", "zero_point_term_to_add_eV": {"r²SCAN+rVV10": -0.01}}, {"quantity": "saddle's energy from the gas", "definition": "The energy of the saddle less that of the reactants apart. It's negative where the saddle lies below the gas's level.", "eV": {"r²SCAN+rVV10": -0.28, "HSE06-D3(BJ)": -0.43, "rev-vdW-DF2": -0.19, "RPBE": 0.13}, "agreement": "The slab's 3 methods with dispersion agree on the sign, and span 0.24 eV, or 86% of r²SCAN+rVV10's value. RPBE, without dispersion, has the opposite sign to r²SCAN+rVV10.", "zero_point_term_to_add_eV": {"r²SCAN+rVV10": 0.01}}, {"quantity": "reverse barrier", "definition": "The energy of the saddle less that of the path's end.", "eV": {"r²SCAN+rVV10": 1.9, "HSE06-D3(BJ)": 1.87, "rev-vdW-DF2": 1.77, "RPBE": 1.74}, "agreement": "The slab's 3 methods with dispersion span 0.13 eV, or 7% of r²SCAN+rVV10's value.", "zero_point_term_to_add_eV": {"r²SCAN+rVV10": -0.03}}, {"quantity": "largest rise", "definition": "Each method's own largest rise from one state to a later one, between the reactants and the products, among the states that it calculated. In r²SCAN+rVV10 it's from the adsorbed complex to the saddle.", "eV": {"r²SCAN+rVV10": 0.08, "HSE06-D3(BJ)": 0.09, "rev-vdW-DF2": 0.19, "RPBE": 0.13}, "agreement": "The slab's 3 methods with dispersion span 0.11 eV.", "zero_point_term_to_add_eV": {"r²SCAN+rVV10": -0.01}}, {"quantity": "adsorption energy", "definition": "The energy of the adsorbed complex less that of the reactants apart. It's negative where the gas binds, before it reacts. Only places near the reacting sites were searched.", "eV": {"r²SCAN+rVV10": -0.36, "HSE06-D3(BJ)": -0.52, "rev-vdW-DF2": -0.38, "RPBE": 0.13}, "agreement": "The slab's 3 methods with dispersion agree on the sign, and span 0.16 eV, or 44% of r²SCAN+rVV10's value. RPBE, without dispersion, has the opposite sign to r²SCAN+rVV10.", "zero_point_term_to_add_eV": {"r²SCAN+rVV10": 0.02}}, {"quantity": "reaction energy", "definition": "The energy of the path's end less that of the reactants apart. It's negative where the step releases energy. The product is the minimum in which this path ends, and may not be the lowest.", "eV": {"r²SCAN+rVV10": -2.18, "HSE06-D3(BJ)": -2.31, "rev-vdW-DF2": -1.97, "RPBE": -1.6}, "agreement": "The slab's 3 methods with dispersion agree on the sign, and span 0.34 eV, or 16% of r²SCAN+rVV10's value. RPBE, without dispersion, has the same sign as r²SCAN+rVV10.", "zero_point_term_to_add_eV": {"r²SCAN+rVV10": 0.04}}], "rate_constants": {"about": "log₁₀ of rates in s⁻¹ over one saddle at one site, by harmonic transition-state theory. Each takes its method's energies, and r²SCAN+rVV10's quantum vibrations of the atoms that the zero-point terms cover, with those under 50 cm⁻¹ raised to that. The spread is that of the methods with dispersion. It isn't the whole error, since tunnelling, other paths, anharmonic motion and the other atoms' entropy are left out. None is given where a barrier is too low for the theory, or from a molecule that the method binds by under 3kT. They haven't been checked against measurements, and aren't rates of growth or etching.", "tables": [{"of": "From the gas over the saddle. It's for a free site and an ideal gas at 1 Torr, and holds while adsorbed molecules mostly desorb again. None is given where they would mostly fill the site.", "rates": [{"celsius": 400, "log10_per_second": {"r²SCAN+rVV10": 3.1, "HSE06-D3(BJ)": 4.3, "rev-vdW-DF2": 2.5, "RPBE": 0.1}, "spread_in_decades": 1.8}, {"celsius": 600, "log10_per_second": {"r²SCAN+rVV10": 2.8, "HSE06-D3(BJ)": 3.7, "rev-vdW-DF2": 2.4, "RPBE": 0.5}, "spread_in_decades": 1.3}, {"celsius": 800, "log10_per_second": {"r²SCAN+rVV10": 2.7, "HSE06-D3(BJ)": 3.4, "rev-vdW-DF2": 2.3, "RPBE": 0.8}, "spread_in_decades": 1.1}, {"celsius": 1000, "log10_per_second": {"r²SCAN+rVV10": 2.6, "HSE06-D3(BJ)": 3.2, "rev-vdW-DF2": 2.3, "RPBE": 1.0}, "spread_in_decades": 0.9}]}, {"of": "From the adsorbed complex over the saddle. The molecule can desorb instead, so this doesn't rank gases by how readily they react.", "rates": [{"celsius": 400, "log10_per_second": {"r²SCAN+rVV10": 10.7, "HSE06-D3(BJ)": 10.6, "rev-vdW-DF2": 9.9, "RPBE": null}, "spread_in_decades": 0.8}, {"celsius": 600, "log10_per_second": {"r²SCAN+rVV10": 10.8, "HSE06-D3(BJ)": 10.7, "rev-vdW-DF2": 10.2, "RPBE": null}, "spread_in_decades": 0.6}, {"celsius": 800, "log10_per_second": {"r²SCAN+rVV10": 10.8, "HSE06-D3(BJ)": 10.8, "rev-vdW-DF2": 10.3, "RPBE": null}, "spread_in_decades": 0.5}, {"celsius": 1000, "log10_per_second": {"r²SCAN+rVV10": 10.9, "HSE06-D3(BJ)": 10.9, "rev-vdW-DF2": 10.5, "RPBE": null}, "spread_in_decades": 0.4}]}, {"of": "Backwards from the path's end over the saddle.", "rates": [{"celsius": 400, "log10_per_second": {"r²SCAN+rVV10": -1.4, "HSE06-D3(BJ)": -1.2, "rev-vdW-DF2": -0.4, "RPBE": -0.2}, "spread_in_decades": 1.0}, {"celsius": 600, "log10_per_second": {"r²SCAN+rVV10": 1.9, "HSE06-D3(BJ)": 2.0, "rev-vdW-DF2": 2.6, "RPBE": 2.8}, "spread_in_decades": 0.7}, {"celsius": 800, "log10_per_second": {"r²SCAN+rVV10": 3.9, "HSE06-D3(BJ)": 4.0, "rev-vdW-DF2": 4.5, "RPBE": 4.7}, "spread_in_decades": 0.6}, {"celsius": 1000, "log10_per_second": {"r²SCAN+rVV10": 5.3, "HSE06-D3(BJ)": 5.4, "rev-vdW-DF2": 5.8, "RPBE": 5.9}, "spread_in_decades": 0.5}]}]}, "notes": ["In the potential, 1 of the 14 paths that were found reached the product with no saddle.", "HSE06-D3(BJ)'s values are less sure, since the program warned of the surface before the step, the saddle, the path's end and the adsorbed complex (dispersion reference change)."], "states": {"about": "All of these are r²SCAN+rVV10's, unless a key names another method. An atom's number is its place in the cell, and a bonded neighbour is any atom within about 1.3 times the sum of the covalent radii, which at a saddle can be a mere contact. Energies count from the surface before the step, with any arriving gas far away. An imaginary wavenumber is from DFT's curvature along a direction that the optimiser's model gave, so its size is a lower limit. Stiff vibrations are the harmonic ones above 1300 cm⁻¹, of the atoms around the reacting bonds alone. Bader's charges are left out where their basins were doubtful, and on a slab with covalent bonds between like atoms, where their signs can mislead. Löwdin's are on another scale, and are too positive by the electrons that their orbitals miss, as their mean shows. A slab's gap and edges are those of the whole thin slab at its k-points, surface states and underside included, so they aren't the material's own. Those points omit Γ, so they can overstate even the slab's gap, and serve only to compare states. Where a molecule has no bound empty level, its LUMO is a state of its box. The dipole is the whole cell's, and is positive where its positive end is on top.", "in_order": [{"state": "the surface before the step", "is": "a minimum", "bonded_neighbours_Å": {"Si3": "Si4 2.31, Si27 2.44, Si31 2.46", "Si4": "Si3 2.31, Si28 2.35, Si32 2.43, Si59 2.86"}, "loewdin_charges_e": {"Si3": -0.09, "Si4": 0.18, "mean of all atoms": 0.04}, "gap_eV": {"r²SCAN+rVV10": 0.39, "HSE06-D3(BJ)": 0.65}, "band_edges_from_the_vacuum_eV": {"r²SCAN+rVV10": {"highest_filled": -5.05, "lowest_empty": -4.66}, "HSE06-D3(BJ)": {"highest_filled": -5.15, "lowest_empty": -4.49}}, "dipole_e_Å": -0.39}, {"state": "the arriving gas", "is": "a molecule of SiH₃Cl", "lengths_Å": {"Si269–H271": 1.48}, "stiff_vibrations_per_cm": [2246, 2255, 2256], "bonded_neighbours_Å": {"Si269": "H272 1.48, H271 1.48, H273 1.48, Cl270 2.05", "H271": "Si269 1.48"}, "loewdin_charges_e": {"Si269": 0.8, "H271": -0.08, "mean of all atoms": 0.06}, "homo_lumo_gap_eV": {"r²SCAN+rVV10": 7.31, "HSE06-D3(BJ)": 7.88}}, {"state": "the adsorbed complex", "is": "a minimum off the path, the lowest that was found with the gas whole, which may lie at another site", "energy_eV": -0.36, "lengths_Å": {"Si269–H271": 1.47, "Cl270–Si4": 2.93, "Si269–Si28": 3.75}, "stiff_vibrations_per_cm": [2239, 2260, 2274], "bonded_neighbours_Å": {"Si4": "Si3 2.34, Si28 2.36, Si32 2.44", "Si28": "Si60 2.36, Si4 2.36, Si59 2.38, Si24 2.53", "Si269": "H271 1.47, H273 1.48, H272 1.48, Cl270 2.08", "Cl270": "Si269 2.08", "H271": "Si269 1.47"}, "loewdin_charges_e": {"Si4": 0.21, "Si28": 0.0, "Si269": 0.77, "Cl270": -0.19, "H271": -0.07, "mean of all atoms": 0.04}, "gap_eV": {"r²SCAN+rVV10": 0.38, "HSE06-D3(BJ)": 0.65}, "dipole_e_Å": -0.14}, {"state": "the path's start", "is": "a minimum", "energy_eV": -0.32, "lengths_Å": {"Si269–Si3": 3.36, "H271–Si4": 1.83, "Si269–H271": 1.55}}, {"state": "the saddle", "is": "a saddle", "energy_eV": -0.28, "lengths_Å": {"Si269–Si3": 2.82, "H271–Si4": 1.66, "Si269–H271": 1.62}, "angles_deg": {"H271–Si269–Si3": 82, "Si269–H271–Si4": 117}, "imaginary_wavenumber_per_cm": 61, "stiff_vibrations_per_cm": [1303, 1592, 2242, 2292], "bonded_neighbours_Å": {"Si3": "Si4 2.37, Si27 2.45, Si31 2.46, Si269 2.82", "Si4": "H271 1.66, Si3 2.37, Si28 2.40, Si32 2.45, Si269 2.80", "Si269": "H272 1.47, H273 1.47, H271 1.62, Cl270 2.10, Si4 2.80, Si3 2.82", "H271": "Si269 1.62, Si4 1.66"}, "loewdin_charges_e": {"Si3": -0.16, "Si4": 0.23, "Si269": 0.8, "H271": -0.06, "mean of all atoms": 0.04}, "gap_eV": {"r²SCAN+rVV10": 0.4, "HSE06-D3(BJ)": 0.67}, "dipole_e_Å": -0.42}, {"state": "the path's end", "is": "a minimum", "energy_eV": -2.18, "lengths_Å": {"Si269–Si3": 2.33, "H271–Si4": 1.49, "Si269–H271": 3.83}, "stiff_vibrations_per_cm": [2160, 2200, 2217], "bonded_neighbours_Å": {"Si3": "Si269 2.33, Si4 2.41, Si27 2.43, Si31 2.46", "Si4": "H271 1.49, Si3 2.41, Si28 2.42, Si32 2.45", "Si269": "H272 1.48, H273 1.49, Cl270 2.06, Si3 2.33", "H271": "Si4 1.49"}, "loewdin_charges_e": {"Si3": 0.0, "Si4": 0.17, "Si269": 0.65, "H271": -0.04, "mean of all atoms": 0.04}, "gap_eV": {"r²SCAN+rVV10": 0.39, "HSE06-D3(BJ)": 0.66}, "dipole_e_Å": -0.4}]}, "structures": {"about": "Positions in Å of the reacting groups and the atoms that hold them, with the vacuum along +z. The slab is periodic in its plane, so two bonded atoms may be printed a cell apart. The minima and saddles are r²SCAN+rVV10's.", "the path's start": "Si3 8.30 15.00 15.10; Si4 10.60 14.97 14.54; Si27 7.74 13.18 13.56; Si28 11.46 12.96 13.59; Si31 7.79 17.05 13.84; Si32 11.42 17.15 13.78; Si269 10.58 15.33 17.55; Cl270 12.14 15.58 18.86; H271 11.32 15.05 16.23; H272 9.82 14.12 17.90; H273 9.83 16.58 17.43", "the saddle": "Si3 8.31 15.01 15.05; Si4 10.64 14.97 14.59; Si27 7.75 13.16 13.55; Si28 11.45 12.95 13.58; Si31 7.79 17.08 13.83; Si32 11.43 17.15 13.79; Si269 10.00 15.22 17.31; Cl270 11.57 15.45 18.67; H271 11.15 15.05 16.17; H272 9.38 13.95 17.71; H273 9.33 16.53 17.38", "the path's end": "Si3 8.40 15.02 14.91; Si4 10.81 14.98 14.91; Si27 7.74 13.14 13.51; Si28 11.44 13.05 13.59; Si31 7.80 17.14 13.80; Si32 11.42 17.08 13.82; Si269 7.54 15.03 17.07; Cl270 8.23 16.70 18.07; H271 11.29 15.01 16.33; H272 7.94 13.83 17.84; H273 6.05 15.11 17.04"}, "notes_on_the_results": {"doubts": ["Each slab's structure was made without spin, and wasn't made again where a single point found a lower state, to keep the steps buckled. "]}, "run_times": ["relaxations with the learned potential PET-MAD and D3(BJ) (268 atoms): 100 s on 8 vCPUs (AMD EPYC).", "r²SCAN+rVV10 relaxation in our DFT code, with the learned potential PET-MAD choosing the steps, 6 runs (268 to 273 atoms): 208 to 1,811 s each on 16 vCPUs (AMD EPYC, Intel Xeon).", "a run of our DFT code that needed more memory, 11 runs (268 to 273 atoms): 148 to 712 s each on 16 vCPUs (AMD EPYC, AMD EPYC 9755, Intel Xeon).", "r²SCAN+rVV10 single point in our DFT code, with a search for lower electronic states, 9 runs (268 to 273 atoms): 359 to 2,188 s each on 32 vCPUs (AMD EPYC, AMD EPYC 9755, Intel Xeon).", "search for the step's paths with the learned potential PET-MAD and D3(BJ), 2 runs (273 to 299 atoms): 3,011 to 5,925 s each on 16 vCPUs (AMD EPYC).", "r²SCAN+rVV10 relaxation of a molecule in our DFT code, with the learned potential PET-MAD choosing the steps (5 atoms): 15 s on 8 vCPUs (AMD EPYC).", "r²SCAN+rVV10 single point of a molecule in our DFT code, with a search for lower electronic states (5 atoms): 17 s on 8 vCPUs (AMD EPYC).", "r²SCAN+rVV10 search for saddles and their ends in our DFT code, with the learned potential PET-MAD choosing the steps (273 atoms): 7,122 s on 16 vCPUs (Intel Xeon).", "rev-vdW-DF2 single point of a molecule in our DFT code, with a search for lower electronic states (5 atoms): 19 s on 8 vCPUs (AMD EPYC).", "RPBE single point of a molecule in our DFT code, with a search for lower electronic states (5 atoms): 10 s on 8 vCPUs (AMD EPYC).", "HSE06-D3(BJ) single point of a molecule in our DFT code, with a search for lower electronic states (5 atoms): 18 s on 8 vCPUs (AMD EPYC).", "rev-vdW-DF2 single point in our DFT code, with a search for lower electronic states (268 atoms): 178 s on 32 vCPUs (AMD EPYC).", "RPBE single point in our DFT code, with a search for lower electronic states (268 atoms): 358 s on 16 vCPUs (AMD EPYC).", "HSE06-D3(BJ) single point in our DFT code, with a search for lower electronic states (268 atoms): 55 s on one H200.", "rev-vdW-DF2 single points on 3 structures in our DFT code, with a search for lower electronic states (273 atoms): 806 s on 32 vCPUs (Intel Xeon).", "RPBE single points on 3 structures in our DFT code, with a search for lower electronic states (273 atoms): 1,027 s on 16 vCPUs (AMD EPYC).", "HSE06-D3(BJ) single points on 3 structures in our DFT code, with a search for lower electronic states (273 atoms): 209 s on one H100.", "r²SCAN+rVV10 force constants by finite differences in our DFT code, 4 runs (268 to 273 atoms): 1,745 to 5,204 s each on 16 vCPUs (AMD EPYC, Intel Xeon).", "r²SCAN+rVV10 force constants by finite differences in our DFT code (5 atoms): 81 s on 8 vCPUs (AMD EPYC)."]}